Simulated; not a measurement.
{"material": "TiSb₂ on GaN(000-1)", "family": "contacts to nitride semiconductors", "design": {"semiconductor": "GaN", "face": "(000-1)", "contact": "TiSb2"}, "name": "TiSb₂ on GaN(000-1)", "semiconductor": "GaN", "semiconductor_face": "(000-1)", "contact": "TiSb2", "contact_structure": "relaxed from COD 8100156", "contact_space_group": "I4/mcm", "spin": "none, so any magnetic order is left out", "terminating_element": null, "segregated_element": null, "method": "Periodic cells of alternating semiconductor and contact, each with two interfaces and its own orientation of the contact, which takes the strain. The learned potential PET-MAD chose each cell's endings and arrangement. Our DFT code then relaxed all but the semiconductor's middle in r²SCAN (PAW, 480 eV). A barrier joins r²SCAN's Fermi level to the bulk's HSE06 band edges through the electrostatic potential in that middle, with spin–orbit coupling in the valence edge. It is the named face's, and the interface energy is the mean of that face's and the opposite one's. The interface energy is against the bulk semiconductor and the strained contact, whose strain energy is the learned potential's, at the chemical potentials given, which are in the middle of any range that is left free, and against the pure element for any added atoms. That with no reservoir has each cell at the potentials that favour it least, of those that the two crystals allow. A relaxation has settled once its forces are under 0.12 eV/Å and the next step promises under 0.03 eV, or once they are under 0.35 eV/Å and two steps have gained under 0.03 eV.", "check_against_measurements": {"summary": "This method failed its comparison with measurements on such contacts. Against published electron barriers of 13 contacts on GaN and AlN, it was 1.16 eV off (root mean square), though studies of n-type and p-type layers differ by more than that among themselves. Within one study, the difference between two contacts was 1.00 eV off, which is worse than the 0.42 eV of predicting none. AlGaN₂, BN, most compounds and interface energies are unchecked. That comparison came before the search was made to favour stoichiometric faces, and a rerun of most of its cases was still worse than predicting none. The calculated gaps of GaN and AlN are 3.15 and 5.61 eV, against a measured 3.43 (Liu et al., MRS Proceedings) and 6.02 (Physical Review B 82, 075208, 2010). So these values are this method's, and aren't known to be a real contact's.", "properties": {}}, "notes": ["on this polar face the barrier is rough, as the potential's slope in the semiconductor's middle is followed in a straight line to the face", "every interface is clean and at 0 K; the search lets the outer 3 to 4 Å of each crystal mix, which for a reactive metal can take up most or all of the contact, as that may be only 11 Å thick", "the search is short and can miss the lowest arrangement, and the barriers have no image lowering or band bending", "the k-mesh is shifted to leave out the zone's centre, so states at a band's very edge aren't sampled; a negative barrier means that the Fermi level lies in the band, and its size is rough", "VASP supplied the band edges' small steps from the k-mesh to the true extrema, and the spin–orbit shift", "in choosing the cells, any more or less N than a stoichiometric face has was priced at whichever end of the semiconductor's range of chemical potentials favours it least", "the search could add or remove outer atoms, so the element that meets the contact needn't be the one that usually ends this face"], "caution": "Some of these results are doubtful; see the notes after them.", "electron_barrier_eV": 0.49, "hole_barrier_eV": 2.66, "hse06_band_gap_eV": 3.15, "interface_energy_J_per_m2": 0.4, "interface_energy_with_no_reservoir_J_per_m2": 1.52, "values_are": "means over the cells", "cells_without_a_result": 0, "barrier_standard_error_eV": 0.27, "barrier_standard_error_is": "from these cells' scatter", "chemical_potentials_against_the_elements_eV": {"Ga": -0.65, "N": -0.65, "Ti": -0.63, "Sb": -0.32}, "cells": [{"contact_face": "(100)", "contact_strains_percent": [-4.8, -4.8], "area_angstrom2": 35.2, "formula": "Ga32N34Sb16Ti12", "electron_barrier_eV": 0.76, "hole_barrier_eV": 2.39, "interface_energy_J_per_m2": 0.3, "rough_electron_barrier_at_the_opposite_face_eV": 0.25, "k_mesh": [6, 4, 1], "largest_force_eV_per_angstrom": 0.041, "relaxation_settled": true, "thickest_mixed_layer_angstrom": 0.4, "contact_atoms": 28, "contact_atoms_over_3.6_angstrom_from_the_semiconductors": 18, "structure_from_the_learned_potential": {"lattice_angstrom": [[4.783, 2.761, 0.0], [-3.188, 5.523, 0.0], [-0.346, -3.125, 37.66]], "species": ["Sb", "Sb", "Sb", "Sb", "Ti", "Ti", "Ga", "N", "Ti", "N", "N", "Ga", "Ga", "Ga", "N", "N", "Ga", "N", "Ga", "Ga", "Ga", "Ga", "N", "N", "N", "N", "Ga", "Ga", "Ga", "Ga", "N", "N", "N", "N", "Ga", "Ga", "Ga", "Ga", "N", "N", "N", "N", "Ga", "Ga", "Ga", "Ga", "N", "N", "N", "N", "Ga", "Ga", "Ga", "Ga", "N", "N", "N", "N", "Ga", "Ga", "Ga", "Ga", "N", "N", "N", "N", "Ga", "Ga", "Ga", "Ti", "N", "N", "N", "N", "Ti", "Ti", "Sb", "Sb", "Sb", "Sb", "Ti", "Ti", "Sb", "Sb", "Sb", "Sb", "Ti", "Ti", "Sb", "Sb", "Sb", "Sb", "Ti", "Ti"], "cartesian_positions_angstrom": [[3.342, 3.753, -13.717], [-0.034, 4.059, -13.693], [1.765, 6.545, -12.361], [1.501, 1.265, -12.296], [1.738, 3.927, -11.262], [-0.697, 2.619, -11.288], [-0.158, 5.992, -10.183], [3.379, 3.801, -10.106], [4.928, 2.675, -10.168], [0.107, 3.966, -10.078], [1.575, 8.299, -7.532], [3.154, 3.726, -8.116], [-0.004, 3.694, -8.12], [1.637, 0.918, -8.088], [1.596, 2.768, -7.498], [-1.606, 2.782, -7.495], [1.544, 6.414, -8.126], [0.006, 5.491, -7.371], [-1.594, 2.768, -5.512], [0.005, 5.512, -5.453], [-0.002, 0.002, -5.51], [1.595, 2.762, -5.514], [1.602, 6.451, -4.881], [-1.6, 6.445, -4.886], [3.187, 3.684, -4.9], [0.002, 3.664, -4.874], [1.594, 6.443, -2.917], [-1.594, 6.443, -2.917], [3.188, 3.682, -2.917], [0.0, 3.682, -2.917], [-1.594, 2.761, -2.277], [0.0, 5.522, -2.277], [0.0, 0.0, -2.277], [1.594, 2.761, -2.277], [-1.594, 2.761, -0.32], [0.0, 5.522, -0.32], [0.0, 0.0, -0.32], [1.594, 2.761, -0.32], [1.594, 6.443, 0.32], [-1.594, 6.443, 0.32], [3.188, 3.682, 0.32], [0.0, 3.682, 0.32], [1.594, 6.443, 2.277], [-1.594, 6.443, 2.277], [3.188, 3.682, 2.277], [0.0, 3.682, 2.277], [-1.594, 2.761, 2.917], [0.0, 5.522, 2.917], [0.0, 0.0, 2.917], [1.594, 2.761, 2.917], [-1.588, 2.768, 4.859], [0.004, 5.517, 4.86], [0.0, 0.003, 4.86], [1.589, 2.771, 4.862], [1.598, 6.441, 5.509], [-1.589, 6.447, 5.491], [3.187, 3.69, 5.51], [-0.006, 3.682, 5.542], [-1.568, 6.459, 7.416], [1.595, 6.429, 7.44], [3.174, 3.694, 7.442], [-0.018, 3.679, 7.503], [-3.174, 5.534, 8.03], [1.602, 2.757, 8.091], [0.002, 5.542, 8.105], [3.157, 5.509, 8.194], [-3.136, 5.544, 9.912], [1.582, 2.775, 10.028], [0.024, 5.519, 10.051], [3.171, 5.513, 10.24], [-0.041, 3.661, 10.484], [1.612, 0.936, 10.687], [3.227, 3.56, 10.746], [1.55, 6.552, 10.792], [3.708, 2.192, 12.303], [1.359, 0.786, 12.635], [-0.981, 2.166, 13.583], [0.471, 4.948, 13.584], [-2.633, 4.718, 14.823], [2.076, 2.363, 14.827], [-0.277, 3.549, 16.01], [2.115, 4.926, 15.997], [-0.218, 6.183, 17.039], [-0.339, 0.905, 17.033], [1.405, 3.399, 18.348], [-1.956, 3.693, 18.349], [3.709, 2.166, 19.424], [1.315, 0.785, 19.436], [-0.993, 2.031, 20.482], [0.434, 5.06, 20.482], [-2.587, 4.8, 21.811], [2.042, 2.294, 21.807], [-0.278, 3.542, 22.86], [2.114, 4.932, 22.815]]}, "structure_relaxed_in_r2scan": {"lattice_angstrom": [[4.783, 2.761, 0.0], [-3.188, 5.523, 0.0], [-0.295, -3.082, 37.621]], "species": ["Sb", "Sb", "Sb", "Sb", "Ti", "Ti", "Ga", "N", "Ti", "N", "N", "Ga", "Ga", "Ga", "N", "N", "Ga", "N", "Ga", "Ga", "Ga", "Ga", "N", "N", "N", "N", "Ga", "Ga", "Ga", "Ga", "N", "N", "N", "N", "Ga", "Ga", "Ga", "Ga", "N", "N", "N", "N", "Ga", "Ga", "Ga", "Ga", "N", "N", "N", "N", "Ga", "Ga", "Ga", "Ga", "N", "N", "N", "N", "Ga", "Ga", "Ga", "Ga", "N", "N", "N", "N", "Ga", "Ga", "Ga", "Ti", "N", "N", "N", "N", "Ti", "Ti", "Sb", "Sb", "Sb", "Sb", "Ti", "Ti", "Sb", "Sb", "Sb", "Sb", "Ti", "Ti", "Sb", "Sb", "Sb", "Sb", "Ti", "Ti"], "cartesian_positions_angstrom": [[3.328, 3.768, -13.699], [-0.035, 4.025, -13.674], [1.75, 6.529, -12.295], [1.504, 1.239, -12.294], [1.72, 3.889, -11.268], [-0.705, 2.574, -11.282], [-0.113, 5.893, -10.254], [3.349, 3.771, -10.098], [4.963, 2.745, -10.136], [0.1, 3.882, -10.051], [1.574, 8.309, -7.535], [3.143, 3.734, -8.135], [-0.006, 3.68, -8.116], [1.663, 0.932, -8.117], [1.596, 2.769, -7.478], [-1.619, 2.789, -7.488], [1.522, 6.413, -8.135], [0.001, 5.482, -7.358], [-1.6, 2.77, -5.521], [0.002, 5.511, -5.456], [-0.002, 0.005, -5.534], [1.594, 2.76, -5.517], [1.599, 6.457, -4.871], [-1.603, 6.444, -4.874], [3.188, 3.685, -4.889], [-0.0, 3.664, -4.86], [1.594, 6.443, -2.917], [-1.594, 6.443, -2.917], [3.188, 3.682, -2.917], [0.0, 3.682, -2.917], [-1.594, 2.761, -2.277], [0.0, 5.522, -2.277], [0.0, 0.0, -2.277], [1.594, 2.761, -2.277], [-1.594, 2.761, -0.32], [0.0, 5.522, -0.32], [0.0, 0.0, -0.32], [1.594, 2.761, -0.32], [1.594, 6.443, 0.32], [-1.594, 6.443, 0.32], [3.188, 3.682, 0.32], [0.0, 3.682, 0.32], [1.594, 6.443, 2.277], [-1.594, 6.443, 2.277], [3.188, 3.682, 2.277], [0.0, 3.682, 2.277], [-1.594, 2.761, 2.917], [0.0, 5.522, 2.917], [0.0, 0.0, 2.917], [1.594, 2.761, 2.917], [-1.594, 2.76, 4.868], [-0.001, 5.509, 4.874], [-0.007, -0.005, 4.873], [1.582, 2.766, 4.875], [1.595, 6.433, 5.504], [-1.594, 6.442, 5.482], [3.182, 3.685, 5.506], [-0.013, 3.674, 5.537], [-1.577, 6.45, 7.422], [1.598, 6.413, 7.456], [3.166, 3.695, 7.459], [-0.036, 3.662, 7.523], [-3.183, 5.522, 8.016], [1.594, 2.748, 8.078], [-0.006, 5.532, 8.085], [3.149, 5.496, 8.212], [-3.141, 5.535, 9.912], [1.591, 2.767, 10.038], [0.02, 5.524, 10.05], [3.172, 5.508, 10.334], [-0.039, 3.664, 10.462], [1.6, 0.921, 10.65], [3.23, 3.543, 10.732], [1.538, 6.544, 10.758], [3.765, 2.215, 12.351], [1.388, 0.824, 12.598], [-0.92, 2.264, 13.529], [0.472, 4.962, 13.596], [-2.566, 4.764, 14.836], [2.086, 2.412, 14.824], [-0.245, 3.583, 16.038], [2.147, 4.962, 15.998], [-0.17, 6.239, 17.016], [-0.315, 0.922, 17.012], [1.434, 3.445, 18.351], [-1.924, 3.702, 18.358], [3.741, 2.192, 19.425], [1.35, 0.812, 19.413], [-0.96, 2.063, 20.487], [0.468, 5.075, 20.485], [-2.544, 4.813, 21.811], [2.059, 2.327, 21.807], [-0.241, 3.567, 22.877], [2.152, 4.95, 22.842]]}}, {"contact_face": "(110)", "contact_strains_percent": [1.0, -4.8], "area_angstrom2": 26.4, "formula": "Ga24N27Sb12Ti10", "electron_barrier_eV": 0.22, "hole_barrier_eV": 2.93, "interface_energy_J_per_m2": 0.51, "rough_electron_barrier_at_the_opposite_face_eV": 0.48, "depth_of_the_deepest_atom_whose_bonding_differs_from_the_bulks_angstrom": 5.1, "k_mesh": [6, 6, 1], "largest_force_eV_per_angstrom": 0.411, "relaxation_settled": false, "thickest_mixed_layer_angstrom": 0.1, "contact_atoms": 22, "contact_atoms_over_3.6_angstrom_from_the_semiconductors": 14, "structure_from_the_learned_potential": {"lattice_angstrom": [[4.783, 2.761, 0.0], [-4.783, 2.761, 0.0], [1.521, 2.583, 39.294]], "species": ["Sb", "Sb", "Sb", "Ti", "Ti", "N", "N", "N", "Ti", "Ga", "N", "N", "N", "Ga", "Ga", "Ga", "Ga", "Ga", "N", "N", "N", "Ga", "Ga", "Ga", "N", "N", "N", "Ga", "Ga", "Ga", "N", "N", "N", "Ga", "Ga", "Ga", "N", "N", "N", "Ga", "Ga", "Ga", "N", "N", "N", "Ga", "Ga", "Ga", "N", "N", "N", "Ga", "Ga", "Ga", "N", "N", "N", "Ti", "Ti", "Ti", "Sb", "Sb", "Sb", "Sb", "Ti", "Ti", "Sb", "Sb", "Sb", "Sb", "Ti", "Ti", "Sb"], "cartesian_positions_angstrom": [[0.096, 0.726, -14.741], [1.592, 3.628, -14.728], [3.212, 0.924, -13.291], [-0.064, 0.027, -11.772], [1.68, 2.774, -11.787], [0.231, 1.811, -11.234], [-3.392, 1.805, -11.267], [3.196, 2.854, -10.511], [-1.587, 2.219, -10.755], [3.181, 3.256, -8.53], [-1.608, 2.507, -8.891], [1.597, 2.558, -7.569], [-0.019, 5.319, -7.568], [-3.005, 3.335, -7.763], [-0.214, 3.327, -7.74], [-1.595, 2.774, -5.578], [-0.03, -0.012, -5.51], [1.622, 2.746, -5.511], [-3.216, 3.678, -4.876], [3.187, 3.683, -4.893], [0.028, 3.68, -4.875], [-3.188, 3.682, -2.917], [3.188, 3.682, -2.917], [0.0, 3.682, -2.917], [-1.594, 2.761, -2.277], [0.0, 0.0, -2.277], [1.594, 2.761, -2.277], [-1.594, 2.761, -0.32], [0.0, 0.0, -0.32], [1.594, 2.761, -0.32], [-3.188, 3.682, 0.32], [3.188, 3.682, 0.32], [0.0, 3.682, 0.32], [-3.188, 3.682, 2.277], [3.188, 3.682, 2.277], [0.0, 3.682, 2.277], [-1.594, 2.761, 2.917], [0.0, 0.0, 2.917], [1.594, 2.761, 2.917], [-1.592, 2.764, 4.862], [0.002, 0.003, 4.85], [1.593, 2.765, 4.862], [-3.192, 3.681, 5.513], [3.193, 3.68, 5.513], [-0.001, 3.693, 5.521], [-3.206, 3.674, 7.443], [3.206, 3.673, 7.444], [0.0, 3.711, 7.456], [-1.595, 2.757, 8.074], [1.594, 2.757, 8.076], [0.001, 0.018, 8.182], [-1.584, 2.772, 9.97], [1.589, 2.767, 9.973], [-0.001, 0.065, 10.163], [0.004, 3.679, 10.659], [3.1, 3.694, 10.785], [-3.099, 3.688, 10.789], [-2.42, 2.026, 12.538], [2.385, 2.022, 12.574], [-0.011, 3.449, 12.625], [-0.019, 0.672, 13.522], [1.627, 3.405, 14.973], [-1.668, 3.439, 14.975], [-0.019, 0.66, 16.438], [-0.018, 3.421, 17.361], [-2.411, 2.042, 17.37], [2.375, 2.041, 18.328], [-0.746, 1.925, 19.77], [0.713, 4.913, 19.773], [2.374, 2.038, 21.26], [-2.411, 2.037, 22.169], [-0.018, 3.416, 22.168], [-0.014, 0.672, 23.086]]}, "structure_relaxed_in_r2scan": {"lattice_angstrom": [[4.783, 2.761, 0.0], [-4.783, 2.761, 0.0], [1.743, 1.898, 38.971]], "species": ["Sb", "Sb", "Sb", "Ti", "Ti", "N", "N", "N", "Ti", "Ga", "N", "N", "N", "Ga", "Ga", "Ga", "Ga", "Ga", "N", "N", "N", "Ga", "Ga", "Ga", "N", "N", "N", "Ga", "Ga", "Ga", "N", "N", "N", "Ga", "Ga", "Ga", "N", "N", "N", "Ga", "Ga", "Ga", "N", "N", "N", "Ga", "Ga", "Ga", "N", "N", "N", "Ga", "Ga", "Ga", "N", "N", "N", "Ti", "Ti", "Ti", "Sb", "Sb", "Sb", "Sb", "Ti", "Ti", "Sb", "Sb", "Sb", "Sb", "Ti", "Ti", "Sb"], "cartesian_positions_angstrom": [[-0.097, 0.713, -14.441], [1.417, 3.651, -14.427], [3.043, 0.88, -12.937], [-0.052, 0.013, -11.569], [1.402, 2.761, -11.564], [0.227, 1.697, -10.697], [-3.64, 1.702, -10.793], [3.064, 2.844, -10.453], [-1.711, 2.104, -10.657], [2.986, 3.279, -8.509], [-1.826, 2.576, -8.811], [1.42, 2.559, -7.586], [-0.187, 5.347, -7.58], [-3.374, 3.452, -8.109], [-0.404, 3.346, -7.685], [-1.569, 2.767, -5.584], [-0.043, -0.018, -5.52], [1.594, 2.732, -5.531], [-3.204, 3.66, -4.901], [3.169, 3.669, -4.894], [0.041, 3.694, -4.835], [-3.188, 3.682, -2.917], [3.188, 3.682, -2.917], [0.0, 3.682, -2.917], [-1.594, 2.761, -2.277], [0.0, 0.0, -2.277], [1.594, 2.761, -2.277], [-1.594, 2.761, -0.32], [0.0, 0.0, -0.32], [1.594, 2.761, -0.32], [-3.188, 3.682, 0.32], [3.188, 3.682, 0.32], [0.0, 3.682, 0.32], [-3.188, 3.682, 2.277], [3.188, 3.682, 2.277], [0.0, 3.682, 2.277], [-1.594, 2.761, 2.917], [0.0, 0.0, 2.917], [1.594, 2.761, 2.917], [-1.594, 2.763, 4.873], [0.001, 0.0, 4.868], [1.596, 2.762, 4.872], [-3.19, 3.682, 5.508], [3.191, 3.683, 5.508], [0.002, 3.684, 5.508], [-3.197, 3.678, 7.463], [3.2, 3.677, 7.462], [0.002, 3.695, 7.462], [-1.592, 2.763, 8.083], [1.596, 2.764, 8.086], [0.002, 0.001, 8.127], [-1.589, 2.767, 10.027], [1.597, 2.767, 10.031], [0.003, -0.0, 10.113], [0.002, 3.666, 10.708], [3.178, 3.701, 10.7], [-3.172, 3.699, 10.697], [-2.311, 1.272, 12.58], [2.321, 1.27, 12.583], [0.006, 2.799, 12.602], [0.003, -0.055, 13.537], [1.623, 2.662, 14.962], [-1.619, 2.742, 14.963], [0.001, -0.061, 16.425], [-0.0, 2.696, 17.373], [-2.393, 1.32, 17.369], [2.392, 1.321, 18.331], [-0.737, 1.194, 19.757], [0.735, 4.202, 19.758], [2.393, 1.32, 21.249], [-2.382, 1.318, 22.188], [0.004, 2.702, 22.182], [0.019, -0.041, 23.119]]}}], "notes_on_the_results": {"notes": ["in cell 1 one or more of the contact's atoms have at least four N neighbours, as in their nitride, which the mixed layer's thickness can miss; the barrier is that of this reacted interface", "in cell 2 the two interfaces together hold much more N than the semiconductor's formula gives, as the search could add and remove atoms; a real contact with less N to draw on could have another barrier", "the relaxation of cell 2 stopped before it had settled, so those values aren't a fully relaxed interface's", "at electron barriers under 0.29 eV the Fermi level is inside r²SCAN's own conduction band, whose electrons may hold the barrier up", "the search could add or remove atoms at the chemical potentials given, as if from a reservoir, and the interface energy includes what that gained; had the two crystals been their only source, with pure elements left over, the same cells would give 1.52 J/m², or less if those elements reacted in turn"]}, "run_times": ["structure search with the learned potential PET-MAD, 4 runs (73 to 167 atoms): 334 to 845 s each on 16 vCPUs (AMD EPYC).", "r²SCAN relaxation in our DFT code, 2 runs (73 to 94 atoms): 126 to 609 s each on 16 vCPUs (Intel Xeon).", "r²SCAN single point in our DFT code (94 atoms): 549 s on 16 vCPUs (Intel Xeon).", "r²SCAN single point in our DFT code (73 atoms): 74 s on 16 vCPUs (Intel Xeon)."]}